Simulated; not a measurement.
{"property": "XPS core-level shifts at a defect", "host": "monoclinic HfO₂", "formula": "HfO2", "space_group": "P2_1/c", "defect": "Sr on a site of Hf next to an interstitial F", "symbol": "Sr_Hf–F_i(-3)", "charge": -3, "series": ["Core-level shifts of Sr in monoclinic HfO₂", "Core-level shifts of F in monoclinic HfO₂", "Core-level shifts of the host's atoms around a guest on a site of Hf next to an interstitial F in monoclinic HfO₂"], "method": "Every value is calculated by DFT, and not measured, in the plane-wave PAW program VASP 6.6.1. The cell has 144 sites, on a lattice from r²SCAN in our DFT code, with one mean-value k-point, a cutoff of 410 eV and the PAW files F, Hf_sv_GW, O and Sr_sv. The start is the lowest state of this charge in an earlier search of many sites, shapes and spins, in r²SCAN and HSE06. Its relaxation is in the meta-GGA r²SCAN, as a closed shell. That state's bonds, charges and core levels are used to choose at most three atoms, within 5.5 Å of the defect. On that structure, r²SCAN, the screened hybrid HSE06 and the GGA PBEsol give each one's binding energy as the difference of two total energies (ΔSCF), without and with a whole core hole. Its electron leaves the cell, the valence electrons relax, and the atoms and the other core electrons are held. The hole has no spin, and there is no spin–orbit coupling. Such an energy holds a constant of the PAW file, so only its shift is given, from a reference in the same supercell. Our own code aligns each cell with the perfect one by its far atoms' core levels, and takes out the potential of a charged defect's images, as Kumagai and Oba's point charges (Phys. Rev. B 89, 195205) in the crystal's calculated static permittivity. Bader charges are from critic2, with the smooth valence density summed in the whole density's basins, so they can differ from all-electron ones. The warm-ups start from neutral atoms' density, which in a charged cell draws a harmless warning from VASP's mixer (BRMIX).", "definitions": "A positive shift is to a higher binding energy. It's that between two peaks of one sample, with one Fermi level, in the limit of few defects. A defect that moves the Fermi level also moves all the peaks together, which isn't counted. A charged defect's own potential is counted, with no screening by free carriers or by a nearby defect of the other sign. The initial-state part is from the Kohn–Sham core level in the ground state, and the screening part is the rest, which is negative where the electrons screen the hole better than at the reference. The final state is the one that an SCF with a closed shell reached, and there are no satellites, widths or intensities. Few atoms lie beside a dilute defect, so a shift doesn't show that its peak could be seen. A small v is a vacancy.", "lab_check": "This method missed its lab check, whose mark was a mean miss of 25%. On 36 shifts of a host's atom with one or two known bonds changed, r²SCAN's mean miss was 0.63 eV, or 56% of the measured shifts' mean size (59% in HSE06 and 52% in PBEsol). Of the 34 that were measured at 0.3 eV or more, it gave 33 the right sign and 1 almost no shift, but it gave the smaller shift of Si–H in silicon the wrong sign. All are lines of O, C, Si, Ge or As, so no metal's line was checked, and none was measured at a lone defect in a bulk crystal. They are of the same bond at a surface, at an interface or in a film, where its strain, screening and charge differ. Our shift was too large in 13 of the 14 where our defect was charged (mostly O–H), and too small in 15 of the 22 where it was neutral. On 6 shifts between two forms of a guest, mostly in heavily doped or implanted samples, r²SCAN's mean miss was 2.55 eV (89%), with every sign right. Most of that miss is from two shifts in SiO₂ between forms of opposite charge, which it made about 2.5 times too large.", "known_error": "In our tests in r²SCAN, a cell about twice as large moved 35 shifts at 16 charged defects by a mean 0.02 eV (1.5% of their mean size) and at most 0.08, and 12 shifts at 6 neutral ones by a mean 0.04 eV (6%) and at most 0.15, at a deep defect in silicon. A cutoff of 600 eV with harder PAW files for the light elements moved 20 shifts by a mean 0.01 eV (0.7%). Like atoms' core levels in the perfect cells differ by up to 0.04 eV, and mostly by under 0.01, so a shift of under 0.1 eV means little. Searching 61 defects again, with three times the random moves, found a lower state at 7 of their 183 stable charges (4%).", "lines": [{"line": "Sr 3d", "atom": "Sr1", "which": "the defect's own Sr", "neighbours_in_r²SCAN": "7 O at 2.31 to 2.52 Å and 1 F at 2.48 Å", "Bader_charge_in_r²SCAN_e": 1.59, "against": "the line of Sr_Hf(-2) in the same crystal", "shift_eV": {"r²SCAN": 0.1, "HSE06": 0.1, "PBEsol": 0.09}, "agreement_between_methods": "The three methods agree that it's within 0.1 eV of zero. They span 0.01 eV.", "parts_in_r²SCAN_eV": {"initial_state": 0.09, "screening": 0.01}, "alignment_and_images_included_in_r²SCAN_eV": -0.12, "reference_sites_in_r²SCAN": [{"neighbours": "7 O at 2.27 to 2.46 Å", "Bader_charge_e": 1.57}]}, {"line": "F 1s", "atom": "F2", "which": "the defect's own F", "neighbours_in_r²SCAN": "3 Hf at 2.21 to 2.82 Å, 7 O at 2.36 to 2.75 Å and 1 Sr at 2.48 Å", "Bader_charge_in_r²SCAN_e": -0.81, "against": "the line of F_O(+1) in the same crystal", "shift_eV": {"r²SCAN": -2.43, "HSE06": -2.49, "PBEsol": -2.31}, "agreement_between_methods": "The three methods agree on the sign. They span 0.18 eV, or 7% of their mean size.", "parts_in_r²SCAN_eV": {"initial_state": -2.33, "screening": -0.1}, "alignment_and_images_included_in_r²SCAN_eV": -0.73, "reference_sites_in_r²SCAN": [{"neighbours": "3 Hf at 2.15 to 2.28 Å and 6 O at 2.48 to 2.77 Å", "Bader_charge_e": -0.79}]}, {"line": "O 1s", "atom": "O10", "which": "the O whose bonds the defect changes most, or one of several such, which is on or near a site of its own, 2.4 Å from the nearest part of the defect", "neighbours_in_r²SCAN": "3 Hf at 1.97 to 2.85 Å, 1 O at 2.39 Å, 1 F at 2.41 Å and 1 Sr at 2.41 Å", "Bader_charge_in_r²SCAN_e": -1.28, "against": "the line of O on the same kind of site in the perfect crystal", "shift_eV": {"r²SCAN": -1.5, "HSE06": -1.53, "PBEsol": -1.43}, "shift_from_the_mean_line_of_all_its_sites_eV": {"r²SCAN": -1.74, "HSE06": -1.79, "PBEsol": -1.67}, "agreement_between_methods": "The three methods agree on the sign. They span 0.10 eV, or 7% of their mean size.", "parts_in_r²SCAN_eV": {"initial_state": -1.45, "screening": -0.05}, "alignment_and_images_included_in_r²SCAN_eV": -0.53, "reference_sites_in_r²SCAN": [{"share": 0.5, "neighbours": "4 Hf at 2.14 to 2.25 Å", "Bader_charge_e": -1.35, "shift_from_the_mean_eV": 0.24}, {"is_this_atom's": true, "share": 0.5, "neighbours": "3 Hf at 2.04 to 2.14 Å", "Bader_charge_e": -1.29, "shift_from_the_mean_eV": -0.24}]}], "structure_in_r²SCAN": {"shape": "One Sr lies on a 7-fold site of Hf, with 7 O at 2.31 to 2.52 Å and 1 F at 2.48 Å. One F lies between the sites, with 3 Hf at 2.21 to 2.82 Å, 7 O at 2.36 to 2.75 Å and 1 Sr at 2.48 Å. Those two atoms are 2.48 Å apart. Of the host's other atoms, these have drawn together: O–Hf from 3.73 to 2.85 Å.", "largest_force_eV_per_Å": 0.03, "triplet_above_the_closed_shell_at_this_structure_and_k_point_eV": 4.64, "nearest_and_most_shifted_atoms": {"columns": "atom, x, y and z (Å from the defect's middle), Bader charge (e), and initial-state shift (eV; F 1s, Hf 4f, O 1s and Sr 3d) from its own site in the perfect crystal, or for one of the defect's own atoms from its reference", "rows": ["Sr1 -1.156 -0.156 0.421 +1.59 +0.09", "F2 1.156 0.156 -0.421 -0.81 -2.33", "Hf3 1.549 2.278 0.035 +2.64 -0.64", "Hf4 1.990 0.158 -2.478 +2.66 -0.37", "O5 -0.173 -2.135 -0.241 -1.27 -1.31", "O6 -2.043 1.374 -1.107 -1.35 -0.93", "O7 0.938 1.873 -2.028 -1.30 -0.69", "O8 2.773 -1.399 -1.179 -1.34 -0.63", "O9 -0.433 -0.997 2.530 -1.28 -1.06", "O10 0.285 1.531 1.355 -1.28 -1.45", "O11 3.269 1.219 -0.951 -1.35 -0.73", "O12 -2.551 1.395 1.753 -1.33 -0.88", "O13 -2.517 -1.405 -1.281 -1.35 -0.95", "O14 -2.969 -1.476 1.570 -1.35 -0.98", "O15 2.246 -1.415 1.463 -1.36 -0.61", "O16 0.274 -0.906 -2.801 -1.30 -0.43", "O17 -0.142 1.479 3.703 -1.27 -0.74"]}, "references": {"F_O(+1)": "One F lies on a 3-fold site of O, with 3 Hf at 2.15 to 2.28 Å and 6 O at 2.48 to 2.77 Å. The site of O that holds F is of kind 2 of 2, which has 3 Hf at 2.04 to 2.14 Å in the perfect crystal.", "Sr_Hf(-2)": "One Sr lies on a 7-fold site of Hf, with 7 O at 2.27 to 2.46 Å."}, "primitive_cell_Å": ["5.1136 0.0000 -0.0068", "0.0000 5.1816 0.0000", "-0.8647 0.0000 5.2237"], "supercell_matrix": [[-1, 2, -1], [1, 2, 1], [2, -1, -1]], "nearest_image_Å": 12.4}, "run_times": ["r²SCAN relaxation in VASP, with core levels and a triplet's single point, 2 runs (144 to 145 atoms): 940 to 1,126 s each on 16 vCPUs (AMD EPYC).", "r²SCAN relaxation of the perfect cell in VASP, with core levels and Bader charges (144 atoms): 341 s on 16 vCPUs (AMD EPYC).", "r²SCAN relaxation in VASP, with core levels, a triplet's single point and Bader charges (144 atoms): 707 s on 16 vCPUs (AMD EPYC).", "r²SCAN single point in VASP, and its Bader charges in critic2, 4 runs (144 to 145 atoms): 274 to 364 s each on 16 vCPUs (AMD EPYC).", "r²SCAN single points without a core hole and with each, in VASP, from a semilocal warm-up, 4 runs (144 to 145 atoms): 500 to 1,061 s each on 16 vCPUs (AMD EPYC, Intel Xeon).", "HSE06 single point without a core hole, in VASP, from a semilocal warm-up, 4 runs (144 to 145 atoms): 1,096 to 1,975 s each on 16 vCPUs (AMD EPYC, Intel Xeon).", "HSE06 single point with a core hole, in VASP, from a semilocal warm-up, 7 runs (144 to 145 atoms): 1,254 to 1,915 s each on 16 vCPUs (AMD EPYC, Intel Xeon).", "PBEsol single points without a core hole and with each, in VASP, from a semilocal warm-up, 4 runs (144 to 145 atoms): 265 to 581 s each on 16 vCPUs (AMD EPYC).", "PBEsol single point without a core hole, in VASP, from a semilocal warm-up (144 atoms): 222 s on 16 vCPUs (AMD EPYC)."]}